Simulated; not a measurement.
{"formula": "Ba2Sr6RhPt", "space_group": "Fm-3m", "property": "electric field gradients and quadrupole couplings", "method": {"name": "r²SCAN", "program": "dft", "known_error": "These runs use the DFT code's usual PAW data, as the ground state did."}, "notes": ["The gradients are for atoms at rest. Vzz is the tensor's principal value of largest size. A coupling is the size of eQVzz/h, for the isotope's tabulated quadrupole moment Q (Stone, IAEA, INDC(NDS)-0833, 2021).", "Spin–orbit coupling is left out, which can move the gradients at and beside Pt. In our tests it moved some heavy elements' by next to nothing, and Bi's in Bi₂Se₃ by over half.", "The gradients are those of the magnetic state, whose order, uneven filling of the orbitals or slight distortion can give a site a gradient or an asymmetry that the structure's symmetry forbids. Where it makes a site's atoms differ, the largest is given. An NQR line leaves out the hyperfine field of that order, which would split it."], "caution": "The crystal's structure or ground state is in some doubt; see the notes after the results.", "structure": {"cell": {"a": 12.152}, "sites": [["Ba", "8c", 0.25, 0.25, 0.25], ["Sr", "24e", 0.2483, 0, 0], ["Rh", "4a", 0, 0, 0], ["Pt", "4b", 0.5, 0.5, 0.5]], "relaxed_in": "r²SCAN", "starting_structure": "a calculated one from the Alexandria database"}, "values": {"sites": {"Ba": {"Vzz_1e21_V_per_m2": 0.0}, "Sr": {"Vzz_1e21_V_per_m2": -8.51, "asymmetry": 0.0, "Vzz_axis": "along ⟨100⟩ (along its bonds to Pt and Rh)", "isotope": "87Sr", "quadrupole_coupling_size_MHz": 62.8, "highest_NQR_line_MHz": 10.5}, "Rh": {"Vzz_1e21_V_per_m2": 0.0}, "Pt": {"Vzz_1e21_V_per_m2": 0.0}}}, "ground_state": {"method": "r²SCAN", "program": "dft", "energy_above_hull_meV_per_atom": 51, "magnetic_order": "ferromagnetic"}, "notes_on_the_results": {"notes": ["Among the atoms of Sr, Vzz lies along 3 different directions.", "The remaining notes are on the crystal's structure and ground state.", "DFT often gives a metal weak moments that the real one lacks, so this one's may not be real."]}, "run_times": {"this_property": ["r²SCAN single point with electric field gradients (10 atoms, 1,024 k-points, spin-polarised): 4.6 min on 4 vCPUs (Intel Xeon).", "r²SCAN single point with electric field gradients on a coarser k-mesh as a check (10 atoms, 432 k-points, spin-polarised): 2.0 min on 4 vCPUs (Intel Xeon).", "Together these used 26 vCPU-minutes."]}}